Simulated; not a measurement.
{"fragment": "CH3C(CH3)N", "formula": "C3H6N", "face": "Mo(111)", "about": "Part of a network of reactions for the thermal atomic layer deposition of Mo on itself. The slab was cut from the crystal at rev-vdW-DF2's lattice (a = 3.149 Å), and is 9.7 Å thick, with its lowest 50% of atoms held. In rev-vdW-DF2 its surface energy is 8% above that of the lowest face that was tried, (110). In rev-vdW-DF2's tests of this slab with Cl, CO and an adatom, a finer k-mesh than the energies' moved an energy of adsorption by up to 0.03 eV (1.5%), a wider cell (where the site was the same) by 0.010 eV (0.6%), and more held layers by 0.06 eV (3.7%), where the percentages are of those energies' mean size.", "method": "Plane-wave PAW DFT. rev-vdW-DF2 made the structures and vibrations, from starts that learned potentials proposed, and r²SCAN+rVV10, optB88-vdW and RPBE are single points on those structures. optB88-vdW is close kin to rev-vdW-DF2, so their agreement shows little, and RPBE has no dispersion, so it binds large fragments too weakly. A star marks what is adsorbed. Each fragment is alone in its cell on a clean face, where a film that grows is crowded and rough. Energies are electronic, with no zero-point energy unless they say so. The slab is Mo84, with its lowest 42 atoms held, in a cell of 1.20 nm² by 27.5 Å, with a dipole correction. Its k-mesh is 2×2 shifted for structures and 3×3 shifted for energies, which are extrapolated from a Gaussian smearing of 0.2 eV. Each energy had a search for lower electronic states. rev-vdW-DF2's also tested for a magnet, and the other methods have spin only where it found one. Free molecules and solids were relaxed in rev-vdW-DF2 too, in cells and meshes of their own, and each method has one cutoff for them and the slab. Atoms count as bonded within 1.22 times the sum of their covalent radii plus 0.1 Å, and hollows of different stacking aren't told apart. Wavenumbers are with the slab held still, so by the reduced mass the stretch of a bond to one of its atoms is too low, by up to about half where that atom is much the lighter.", "search": "The learned potential PET-MAD relaxed 112 starts, which were made by docking it at random sites. It then tried 64 changes to the lowest. Another learned potential relaxed 144 more starts. DFT relaxed 5 of the proposed structures.", "known_errors": ["Against 9 binding energies of H, O and small molecules on Ru, Rh and Ir, derived from measurements, the mean absolute error was 0.33 eV (29% of the mean size) in rev-vdW-DF2, 0.49 (43%) in r²SCAN+rVV10, 0.33 (29%) in optB88-vdW and 0.29 (25%) in RPBE. In rev-vdW-DF2, all of them were too strong. RPBE's error is mostly that of NH₃ and two alkanes, which it binds too weakly or not at all. In rev-vdW-DF2, 7 differences between them of over 0.2 eV (0.61 on average) were 25% off, and 100% had the right sign. So rev-vdW-DF2 missed our pass mark (0.2 eV and 25%, with differences under 50% off and 85% right in sign). Trends between faces are barely tested. No measured case had a halogen, a precursor or a large ligand, or was on Mo or a compound.", "A random 75 early fragments were searched again, about three times as hard and from another seed. In rev-vdW-DF2 that found a state over 0.1 eV lower (3% of a mean formation energy) in 6 of them, by at most 0.8 eV. The larger ones among them had had about 50 to 65 starts on PET-MAD, where later ones have 112."], "formation_energy_eV": {"reaction": "3 CH4(g) + NH3(g) → CH3C(CH3)N* + 4.5 H2(g)", "rev-vdW-DF2": 1.18, "r²SCAN+rVV10": 1.44, "optB88-vdW": 1.17, "RPBE": 2.75, "range": "1.58 eV, 97% of their mean size (0.27 eV without RPBE)", "signs": "agree"}, "in_rev-vdW-DF2": {"bonded": "C to 1 Mo; N to 4 Mo", "bonds_to_the_slab_Å": {"C5–Mo(s)": [2.26], "N10–Mo(s)": [2.08, 2.14, 2.21, 2.3]}, "own_bonds_Å": {"C1–C5": 1.51, "C5–C6": 1.52, "C5–N10": 1.41}, "bader_charge_e": -1.13, "bader_charges_e": {"C1": 0.02, "C5": 0.18, "C6": 0.01, "N10": -1.28}, "work_function_eV": {"clean": 4.27, "with_it": 3.94}, "d_band_centre_of_the_bonded_atoms_when_clean_eV": -0.17, "largest_move_of_a_slab_atom_Å": 0.18, "wavenumbers_cm-1": "76 106 129 182 219 246 287 359 410 470 555 782 891 950 972 1030 1141 1215 1301 1345 1372 1401 1416 1424 2744 2877 2897 2946 2998 3003", "poses_and_their_eV_above_it_on_the_structures_mesh": [["C to 1 Mo; N to 4 Mo", 0.0], ["N to 2 Mo", 0.18], ["C to 1 Mo; H to 1 Mo; C to 2 Mo; N to 2 Mo", 0.32], ["C to 1 Mo; N to 3 Mo", 0.43]], "structure_Å": "C1 0.00 0.00 2.42; H2 0.78 -0.41 1.73; H3 0.33 0.99 2.79; H4 -0.02 -0.70 3.27; C5 -1.35 0.08 1.75; C6 -2.48 0.33 2.74; H7 -2.34 1.30 3.25; H8 -2.50 -0.46 3.51; H9 -3.46 0.35 2.23; N10 -1.44 0.77 0.52; Mo(s) -1.96 -1.33 0.09; Mo(s) -0.38 0.59 -1.33; Mo(s) -3.09 1.13 -0.70; Mo(s) -1.20 2.99 -0.01"}, "run_times": ["a search for a fragment's poses with the learned potential PET-MAD (94 atoms): 375 s on 16 vCPUs (AMD EPYC).", "relaxations with a learned potential, and not DFT (94 atoms): 20 s on one shared H100.", "rev-vdW-DF2 relaxation of a slab, 6 runs (84 to 94 atoms): 71 to 830 s each on 16 vCPUs (AMD EPYC, Intel Xeon).", "rev-vdW-DF2 single point on a slab, with a search for lower electronic states, 3 runs (84 to 94 atoms): 73 to 749 s each on 16 vCPUs (AMD EPYC, Intel Xeon).", "r²SCAN+rVV10 single point on a slab, with a search for lower electronic states, 2 runs (84 to 94 atoms): 220 to 678 s each on 16 vCPUs (AMD EPYC, Intel Xeon).", "optB88-vdW single point on a slab, with a search for lower electronic states, 2 runs (84 to 94 atoms): 70 to 122 s each on 16 vCPUs (AMD EPYC, Intel Xeon).", "RPBE single point on a slab, with a search for lower electronic states, 2 runs (84 to 94 atoms): 80 to 164 s each on 16 vCPUs (AMD EPYC, Intel Xeon).", "rev-vdW-DF2 force constants of an adsorbate by finite differences in the DFT code, 2 runs (94 atoms): 1,203 to 1,536 s each on 16 vCPUs (Intel Xeon)."]}